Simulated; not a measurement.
{"formula": "Ti3Ta2C4", "space_group": "C2/m", "property": "Raman spectrum", "method": {"name": "harmonic modes at Γ, from force constants by perturbation theory in r²SCAN", "program": "The DFT code, with our own scripts for the modes and their symmetries", "known_error": "In our tests on 8 metals, half of 23 measured Raman lines were met within 2.1%, but three were 13 to 15% off."}, "notes": ["Only a few kinds of bond are examined in naming a mode's motion, so it may also stretch others.", "The lines' areas aren't calculated.", "The k-points can move a metal's low modes far: in our tests a denser mesh raised one by half in one metal, and made a large imaginary one real in another.", "The values leave out spin–orbit coupling."], "caution": "Some of these results are doubtful; see the notes after them.", "structure": {"cell": {"a": 10.206, "b": 3.108, "c": 7.524, "beta": 119.34}, "sites": [["Ti", "2a", 0, 0, 0], ["Ti", "4i", 0.2063, 0, 0.812], ["Ta", "4i", 0.3971, 0, 0.6106], ["C", "4i", 0.1995, 0, 0.2992], ["C", "4i", 0.3984, 0, 0.1009]], "relaxed_in": "r²SCAN", "starting_structure": "a calculated one from the Alexandria database"}, "values": {"lines_allowed_by_symmetry": 12, "strongest_line_cm-1": null, "strongest_line_percent_of_area": null, "strongest_line_efficiency_1e-9_per_cm_per_sr": null, "total_efficiency_1e-9_per_cm_per_sr": null, "lines": [{"frequency_cm-1": 133, "symmetry": "Ag", "kinetic_energy_and_motion": "Ta 91%"}, {"frequency_cm-1": 146, "symmetry": "Bg", "kinetic_energy_and_motion": "Ta 97%"}, {"frequency_cm-1": 185, "symmetry": "Ag", "kinetic_energy_and_motion": "Ta 97%"}, {"frequency_cm-1": 259, "symmetry": "Bg", "kinetic_energy_and_motion": "Ti 97%"}, {"frequency_cm-1": 292, "symmetry": "Ag", "kinetic_energy_and_motion": "Ti 90%"}, {"frequency_cm-1": 355, "symmetry": "Ag", "kinetic_energy_and_motion": "Ti 97%"}, {"frequency_cm-1": 573, "symmetry": "Ag", "kinetic_energy_and_motion": "C 96%; stretches Ti–C"}, {"frequency_cm-1": 575, "symmetry": "Bg", "kinetic_energy_and_motion": "C 99%; stretches Ti–C"}, {"frequency_cm-1": 604, "symmetry": "Ag", "kinetic_energy_and_motion": "C 98%; stretches Ta–C and Ti–C"}, {"frequency_cm-1": 645, "symmetry": "Ag", "kinetic_energy_and_motion": "C 100%; stretches Ti–C"}, {"frequency_cm-1": 649, "symmetry": "Bg", "kinetic_energy_and_motion": "C 97%; stretches Ta–C and Ti–C"}, {"frequency_cm-1": 720, "symmetry": "Ag", "kinetic_energy_and_motion": "C 100%; stretches Ti–C and Ta–C"}], "optical_modes_by_where_symmetry_allows_them": {"Raman": "8Ag + 4Bg", "infrared": "4Au + 8Bu"}}, "ground_state": {"method": "r²SCAN", "program": "dft", "energy_above_hull_meV_per_atom": 35, "magnetic_order": "none"}, "notes_on_the_results": {"notes": ["In r²SCAN the crystal has no gap, so any laser would be in resonance.", "A separate calculation of its harmonic spectrum, by frozen waves, found no imaginary mode at its own wavevectors."]}, "run_times": {"this_property": ["r²SCAN DFPT Γ-point phonons with their ground state (9 atoms, 882 k-points): 22 min on 16 vCPUs (Intel Xeon)."]}}